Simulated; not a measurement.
{"formula": "In", "space_group": "I4/mmm", "property": "relaxed structure and ground state", "method": {"name": "HSEsol", "program": "dft", "in_general": "The crystal is relaxed with density functional theory in a plane-wave PAW code, using HSEsol, a hybrid of PBEsol with a quarter of exact exchange at short range, with spin. DFT starts from a learned potential's guess (PET-MAD or PET-OMat) where that lies near the starting structure, and from the starting structure too where the guess goes far. A few collinear magnetic orders are tried wherever a moment survives, and the relaxation keeps the starting symmetry unless such an order lowers it. All this is at 0 K, for perfectly ordered crystals, without zero-point energy, spin–orbit coupling, a Hubbard U or long-range dispersion forces. Here r²SCAN relaxes each crystal first and searches its magnetic orders. HSEsol then relaxes it again on a coarser k-mesh, and its energy is corrected to the usual mesh by the change that r²SCAN shows between the two. In HSE06, where we tested it, that leaves an error of about 2 meV per atom in an insulator, and up to 20 in a metal. Where both functionals give a crystal no moments and a gap of over 0.15 eV, and r²SCAN shows that the coarser mesh displaces its structure, that is corrected in the same way.", "caveats": ["HSEsol keeps HSE06's screening length, which HSE06's authors chose partly by its agreement with 13 solids' measured band gaps."]}, "notes": ["HSEsol began from r²SCAN's result, and ran on a coarser k-mesh. Its energy is corrected to the usual mesh by the change that r²SCAN shows between the two, which in a metal leaves it uncertain by 5 to 20 meV per atom."], "values": {"volume_Å3_per_atom": 25.42, "density_g_per_cm3": 7.5, "formation_energy_eV_per_atom": 0.0, "band_gap_eV": 0.0, "magnetic_order": "none"}, "structure": {"cell": {"a": 3.259, "c": 4.786}, "sites": [["In", "2a", 0, 0, 0]], "relaxed_in": "HSEsol", "starting_structure": "a measured one from the Crystallography Open Database", "before_relaxation": {"space_group": "I4/mmm", "cell": {"a": 3.251, "c": 4.947}, "sites": [["In", "2a", 0, 0, 0]]}}, "measured": ["Measured at an unlisted temperature: a = 3.251 Å and c = 4.947 Å (Moshopoulou et al., Acta Crystallographica B, 2006; COD 2100456). The relaxed volume is 2.8% smaller."], "notes_on_the_results": {"notes": ["Relaxed In: space group I4/mmm, 1 atom in the primitive cell, 25.42 Å³ per atom, 7.50 g/cm³", "Neighbours: In has 12 In (4 at 3.26 and 8 at 3.32 Å) [cuboctahedron].", "Formation energy: 0.000 eV per atom, from tetragonal In (space group I4/mmm).", "Magnetism: no moments.", "r²SCAN had relaxed the crystal to 26.30 Å³ per atom.", "Band gap (HSEsol): none, so it is a metal."]}, "run_times": {"this_calculation": ["r²SCAN single point, 3 runs (1 atom): from 2 s (7×7×7 k-mesh, spin-polarised) to 3 s (20×20×20 k-mesh) on 4 vCPUs (AMD EPYC), summing to 7 s.", "r²SCAN relaxation, 3 runs (1 atom): from 14 s (15×15×15 k-mesh, 8 steps) to 54 s (3,456 k-points, 30 steps) on 4 vCPUs (AMD EPYC), summing to 92 s.", "HSEsol relaxation (1 atom, 12×12×12 k-mesh, 5 steps): 2.4 min on 16 vCPUs (Intel Xeon).", "Together these used 45 vCPU-minutes."]}}